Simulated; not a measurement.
{"formula": "Sr2YPaAs4", "space_group": "P2/m", "property": "spin–orbit splittings at the band edges", "method": {"name": "r²SCAN with spin–orbit coupling", "program": "dft", "known_error": "In our tests on 11 semiconductors with no atom heavier than tellurium, r²SCAN's split-off energies were typically 5% under the measured ones (in Carrier and Wei, arXiv:cond-mat/0403409), while its gaps are usually too narrow, and its spin splittings have had only one test against measurement (Sakano et al., arXiv:1205.3005)."}, "notes": ["The bands, and so the gap, were made self-consistent with spin–orbit coupling, with no atom moved.", "The crystal has an inversion, which with time reversal keeps every level twofold, so no band's spins are split.", "Coordinates of k are in the reciprocal axes of the conventional cell.", "The remaining notes are on the crystal's structure and ground state.", "Few compounds of Pa have been made, so a missing competing phase is likelier than usual."], "caution": "Some of these results are doubtful; see the notes after them.", "structure": {"cell": {"a": 7.286, "b": 4.257, "c": 7.494, "beta": 108.93}, "sites": [["Sr", "1a", 0, 0, 0], ["Sr", "1e", 0.5, 0.5, 0], ["Y", "1f", 0, 0.5, 0.5], ["Pa", "1g", 0.5, 0, 0.5], ["As", "2m", 0.2496, 0, 0.7203], ["As", "2n", 0.2673, 0.5, 0.2817]], "relaxed_in": "r²SCAN+rVV10", "starting_structure": "a calculated one from the Alexandria database"}, "values": {"r²SCAN_gap_without_the_coupling_eV": 0.61, "r²SCAN_gap_with_the_coupling_eV": 0.58, "valence_top_at": "zone-boundary point k = (0.5, 0, −0.5)", "conduction_bottom_at": "Γ", "valence_spin_splitting_meV": 0, "valence_spin_splitting_coefficient_α_eV_Å": 0, "conduction_spin_splitting_meV": 0, "conduction_spin_splitting_coefficient_α_eV_Å": 0}, "ground_state": {"method": "r²SCAN+rVV10", "program": "dft", "energy_above_hull_meV_per_atom": 8, "magnetic_order": "none"}, "notes_on_the_results": {"notes": ["Without the coupling, the conduction edge at Γ has three levels within 602 meV. With it, the second pair of levels there lies 368 meV higher than the first, and the third 857 meV higher. The closest fit to one threefold level has a split-off energy of 544 meV, with the reverse of the coupling's sign in p orbitals. That doesn't count as a value, since they may be unrelated f levels of Pa.", "Without the coupling, the valence edge isn't a threefold level that lies clear of the other bands, so it gets no split-off energy.", "The remaining notes are on the crystal's structure and ground state.", "At its size, the gap in r²SCAN+rVV10 is typically 20 to 40% too narrow, by our tests, and can be under half the real one."]}, "run_times": {"this_property": ["r²SCAN single point, 2 runs (8 atoms): 16 s (48 k-points) and 29 s (168 k-points) on 4 vCPUs (Intel Xeon).", "r²SCAN single point with band energies (8 atoms, 120 k-points, bands at 180 k-points): 14 s on 16 vCPUs (Intel Xeon).", "r²SCAN single point with band energies (8 atoms, 120 k-points, bands at 21 k-points): 25 s on 4 vCPUs (Intel Xeon).", "r²SCAN+SOC single point with band energies (8 atoms, 80 k-points, with a search for the band edges over many further k-points): 17 s on 16 vCPUs (Intel Xeon).", "Together these used 13 vCPU-minutes."]}}